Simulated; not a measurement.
{"formula": "Gd2VZnAs2O2", "space_group": "P-4m2", "property": "orbital make-up of the electronic states", "method": {"name": "r²SCAN, with Löwdin's projections of the states", "program": "our DFT code", "known_error": "In our tests on 61 crystals, our DFT code and VASP agreed within 0.05 eV on a centre and 1 point on a share nine times in ten, but another choice of orbitals often changes a share by 10 to 60% of itself, and typically moves a centre by 0.1 eV, or by 0.3 for an early metal's d and 0.7 for a metal's p."}, "notes": ["Our DFT code projects the states on free atoms' orbitals, made orthogonal by Löwdin's method, and our own script averages over energy, so counts and shares are approximate.", "A shell's centre is the mean energy of the middle 80% of its filled states, over all its element's atoms, and its marks are the means around their 10% and 90% points. Its count includes its share of the bonds, so a formally empty shell has one too.", "What a shell has below the lowest energy that is counted, as in the 2s bands of N, O and F, is left out, so its count can be short.", "In our tests against measurement (in arXiv:1505.05245 and arXiv:2007.11150), r²SCAN put the d states of Zn and Cd 1.6 to 3.2 eV too high.", "r²SCAN puts Gd's filled 4f states about 3 eV too high, and its empty ones too low.", "Energies are from the Fermi level, and states are counted down to −12 eV, or −17 for Zn 3d and As 4s. A shell may have gaps between its marks, so its centre is a mean and needn't be a level. Weight in a distant band can pull a mark far out, and the centre too.", "Densities of states are of both spins, and are converged to about 5%, except beside narrow peaks and in dips. Those at the Fermi level are averaged over about 0.1 eV, so beside a steep edge they take in its tail.", "The rest of the states lies in shells that aren't named, such as most elements' outer s, or in no orbital, as between the atoms. Most metals' empty p shells aren't projected on, so their neighbours' counts and shares take in part of that weight.", "The d shell of Gd is wide enough to take in part of the neighbours' states, so its weight in the filled states and at the Fermi level can be too high.", "These states are calculated without spin–orbit coupling, which would split Gd 4f.", "The remaining notes are on the crystal's structure and ground state.", "r²SCAN can give a metal moments that are too large, or that the real one lacks, and can choose the wrong order."], "caution": "The crystal's structure or ground state is in some doubt; see the notes after the results.", "values": {"filled_shells": {"Gd 5d": {"electrons_per_atom": 1.4, "centre_eV": -4.83, "lower_mark_eV": -7.4, "upper_mark_eV": -2.2}, "Gd 4f": {"electrons_per_atom": 7.1, "centre_eV": -5.35, "lower_mark_eV": -5.7, "upper_mark_eV": -4.7}, "V 3d": {"electrons_per_atom": 4.0, "centre_eV": -1.76, "lower_mark_eV": -4.5, "upper_mark_eV": -0.3}, "Zn 3d": {"electrons_per_atom": 10.0, "centre_eV": -8.06, "lower_mark_eV": -8.2, "upper_mark_eV": -7.8}, "As 4s": {"electrons_per_atom": 1.7, "centre_eV": -11.62, "lower_mark_eV": -12.3, "upper_mark_eV": -7.8}, "As 4p": {"electrons_per_atom": 4.2, "centre_eV": -3.41, "lower_mark_eV": -5.9, "upper_mark_eV": -1.8}, "O 2p": {"electrons_per_atom": 4.8, "centre_eV": -4.76, "lower_mark_eV": -5.9, "upper_mark_eV": -3.4}}, "states_at_the_fermi_level_per_eV_per_atom": 0.31, "mean_states_per_eV_per_atom_in_ranges_from_the_fermi_level": {"−1.5 to 0 eV": 0.25, "−0.3 to 0 eV": 0.29, "0 to 0.3 eV": 0.3, "0 to 1.5 eV": 0.37}, "shares_at_the_fermi_level_percent": {"V 3d": 52, "As 4p": 20, "Gd 5d": 11, "O 2p": 3, "Gd 4f": 2, "the rest": 11}, "states_at_the_fermi_level_per_eV_per_atom_of_its_element": {"Gd 5d": 0.14, "Gd 4f": 0.024, "V 3d": 1.29, "Zn 3d": 0.012, "As 4s": 0.004, "As 4p": 0.25, "O 2p": 0.034}}, "structure": {"cell": {"a": 3.977, "c": 8.901}, "sites": [["Gd", "2g", 0, 0.5, 0.3744], ["V", "1a", 0, 0, 0], ["Zn", "1b", 0.5, 0.5, 0], ["As", "2g", 0, 0.5, 0.8224], ["O", "1c", 0.5, 0.5, 0.5], ["O", "1d", 0, 0, 0.5]], "relaxed_in": "r²SCAN", "starting_structure": "a calculated one from the Open Quantum Materials Database"}, "ground_state": {"method": "r²SCAN", "program": "our DFT code", "energy_above_hull_meV_per_atom": 56, "magnetic_order": "ferrimagnetic", "kind_of_order_is_decided_in_this_method": false}, "notes_on_the_results": {"notes": ["Within 1.5 eV of the Fermi level the density of states, per eV and atom and averaged over about 0.1 eV, is highest (0.51) at +1.10 eV. Unaveraged, it is under 0.002, as in a gap or a very light band, from about −1.62 to −1.42 eV.", "The remaining notes are on the crystal's structure and ground state.", "The magnetic order is undecided, since the lowest states are too close to rank with confidence.", "In its magnetic order, a distortion shifts atoms by up to 0.03 Å, which is averaged out in the structure that is given."]}, "run_times": {"this_property": ["Our DFT code, r²SCAN single point with density of states (8 atoms, 324 k-points, 2,312-point k-mesh for the density of states, spin-polarised): 3.4 min on 16 vCPUs (Intel Xeon)."]}}